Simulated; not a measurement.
{"formula": "C4H14F5N2Sc", "space_group": "Ibam", "property": "Seebeck coefficient against doping and temperature", "of": {"carriers": "holes"}, "method": {"name": "Boltzmann equation at a constant relaxation time, on r²SCAN's bands with spin–orbit coupling and without rVV10", "program": "The DFT code and BoltzTraP2 26.3.1", "known_error": "In our only tests with gaps over 1 eV in r²SCAN, on three oxides and TiCoSb, whose gaps reach 2.2 eV, it fell short of all 14 measured coefficients, typically by a third."}, "notes": ["BoltzTraP2 interpolated the bands from 106 k-points that symmetry leaves distinct, and misses further points near the edges by about 1 meV.", "Each mass is that of one parabolic band with as many holes and the same conductivity or Seebeck coefficient.", "The values without an axis are for grains of all orientations side by side.", "While one sign of carrier conducts, the coefficient depends on how the relaxation time changes with energy, and not on its length. The second set of values has scattering in proportion to the density of states, which in doped crystals missed measurements by more, nearly always falling short, and sometimes had the wrong sign.", "Doping only moves the Fermi level in the static crystal's bands, which is crude at 10²¹ per cm³. Phonon drag and polarons are left out, and whether the crystal can be so doped or so heated isn't calculated.", "The remaining notes are on the crystal's structure and ground state.", "The gap in r²SCAN+rVV10 is typically 20 to 30% too narrow, by our tests."], "caution": "Some of these results are doubtful; see the notes after them.", "structure": {"cell": {"a": 9.098, "b": 11.274, "c": 8.245}, "sites": [["N", "8j", 0.2127, 0.2837, 0], ["H", "8j", 0.2041, 0.1936, 0], ["H", "16k", 0.0066, 0.3046, 0.1075], ["H", "16k", 0.1386, 0.5, 0.1065], ["H", "16k", 0.2309, 0.1887, 0.3967], ["Sc", "4a", 0, 0, 0.25], ["C", "8j", 0.064, 0.3373, 0], ["C", "8j", 0.0757, 0.4714, 0], ["F", "4c", 0, 0, 0], ["F", "16k", 0.1551, 0.1258, 0.2412]], "relaxed_in": "r²SCAN+rVV10", "starting_structure": "a measured one from the Crystallography Open Database"}, "values": {"net_doping_per_cm3": [1e+18, 1e+19, 1e+20, 1e+21], "seebeck_coefficient_microvolt_per_K": {"300 K": [752, 554, 356, 167], "600 K": [807, 609, 410, 211], "900 K": [838, 640, 441, 242]}, "seebeck_coefficient_with_scattering_by_density_of_states_microvolt_per_K": {"300 K": [706, 508, 313, 147], "600 K": [800, 602, 404, 211], "900 K": [831, 633, 434, 236]}, "seebeck_coefficient_by_axis_microvolt_per_K": {"a": {"300 K": [756, 557, 360, 170], "600 K": [808, 610, 411, 212], "900 K": [834, 636, 437, 237]}, "b": {"300 K": [709, 511, 313, 120], "600 K": [778, 580, 381, 185], "900 K": [840, 642, 444, 251]}, "c": {"300 K": [765, 566, 370, 183], "600 K": [817, 619, 421, 221], "900 K": [857, 658, 460, 262]}}, "conductivity_over_relaxation_time_1e18_per_ohm_m_s": {"300 K": [0.0049, 0.049, 0.49, 4.3], "600 K": [0.0033, 0.033, 0.32, 3.0], "900 K": [0.0023, 0.023, 0.23, 2.1]}, "conductivity_over_relaxation_time_by_axis_1e18_per_ohm_m_s": {"a": {"300 K": [0.011, 0.11, 1.1, 9.9], "600 K": [0.0076, 0.076, 0.75, 7.0], "900 K": [0.0053, 0.053, 0.53, 4.9]}, "b": {"300 K": [0.0016, 0.016, 0.15, 1.2], "600 K": [0.00077, 0.0077, 0.076, 0.65], "900 K": [0.00051, 0.0051, 0.05, 0.46]}, "c": {"300 K": [0.002, 0.02, 0.19, 1.8], "600 K": [0.0014, 0.014, 0.14, 1.3], "900 K": [0.0011, 0.011, 0.11, 1.0]}}, "fermi_level_below_the_valence_band_top_eV": {"300 K": [-0.17, -0.11, -0.05, 0.02], "600 K": [-0.39, -0.27, -0.15, -0.03], "900 K": [-0.64, -0.46, -0.28, -0.09]}, "conductivity_mass_in_electron_masses": {"300 K": [5.7, 5.7, 5.8, 6.6], "600 K": [8.6, 8.6, 8.7, 9.4], "900 K": [12, 12, 12, 13]}, "seebeck_mass_in_electron_masses": {"300 K": [7.4, 7.4, 7.4, 7.2], "600 K": [5.7, 5.7, 5.6, 5.3], "900 K": [4.8, 4.8, 4.8, 4.6]}, "highest_power_factor_over_relaxation_time_1e10_W_per_m_K2_s": {"300 K": 12, "600 K": 13, "900 K": 13}, "doping_at_that_power_factor_per_cm3": {"300 K": 9e+20, "600 K": 1e+21, "900 K": 1e+21}, "seebeck_coefficient_at_that_power_factor_microvolt_per_K": {"300 K": 176, "600 K": 211, "900 K": 242}, "gap_of_these_bands_eV": 7.25}, "ground_state": {"method": "r²SCAN+rVV10", "program": "dft", "energy_above_hull_meV_per_atom": 45, "magnetic_order": "none"}, "notes_on_the_results": {"notes": ["The holes are so heavy that they may hop rather than move in bands, which the calculation assumes.", "The bands have a gap of 7.25 eV, against a gap of 7.26 eV without spin–orbit coupling.", "Within 0.3 eV of their top, the valence bands have maxima at a point near k = (0, 0, 0.47) (2 valleys), at the zone-boundary point k = (0, 0.5, 0.5) (one valley, 0.05 eV lower), at a point near k = (0.23, 0.73, 0) (2 valleys, 0.20 eV lower), at the zone-boundary point k = (0.5, 0.5, 0.5) (one valley, 0.23 eV lower) and further off at other points. Here k is in the reciprocal axes of the conventional cell. Valleys with a barrier of under 15 meV between them count as one.", "The highest power factor is sought among the dopings of 10¹⁷ to 10²¹ per cm³ that give the coefficient the carriers' own sign, and leave the Fermi level within 0.5 eV of the gap. At 600 and 900 K it is still rising at one of those limits."]}, "run_times": {"this_property": ["r²SCAN single point (52 atoms, 3×3×3 k-mesh): 13 s on 4 vCPUs (AMD EPYC).", "r²SCAN single point (52 atoms, 96 k-points): 10 s on 16 vCPUs (AMD EPYC).", "r²SCAN single point with band energies, 2 runs (52 atoms, 3×3×3 k-mesh): 10 s (bands at 28 k-points) and 12 s (bands at 56 k-points) on 16 vCPUs (AMD EPYC).", "r²SCAN+SOC single point with band energies, 2 runs (52 atoms, 3×3×3 k-mesh): 34 s (bands at 24 k-points) and 99 s (bands at 118 k-points) on 16 vCPUs (Intel Xeon).", "BoltzTraP2, band interpolation and Boltzmann transport (52 atoms, 32 bands, 106 irreducible k-points): 4 s on 4 vCPUs (AMD EPYC).", "BoltzTraP2, band interpolation and search for valleys (52 atoms, 32 bands, 106 irreducible k-points): 2 s on 4 vCPUs (AMD EPYC).", "Together these used 45 vCPU-minutes."]}}